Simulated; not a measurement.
{"material": "amorphous B₀.₈Hf₀.₂O₁.₆ on 4H-SiC", "family": "amorphous insulators on GaN and silicon carbide", "design": {"channel": "4H-SiC", "host": "B", "guest": "Hf", "share": 0.2, "nitrogen": 0}, "what": "one periodic stack of amorphous B₀.₈Hf₀.₂O₁.₆ and 4H-SiC(0001), with two interfaces", "formula": "Hf9B36C120H24O84Si120", "method": "Quenched from the melt with the learned potential PET-MAD, and partly relaxed in r²SCAN with the channel's inner planes held. The barriers use this stack's line-up, HSE06 edges for the channel, and dielectric-dependent PBE0 edges for the vibrating glass. The channel is two mirrored halves, whose backs are capped with hydrogen and face each other across a gap.", "check_against_measurements": {"summary": "Barriers for holes were compared with 18 photoemission values from three groups, mostly of simple oxides on GaN. A change of insulator within one group's values was 0.63 eV off, against 1.03 eV for predicting no change, but among the metal oxides alone it was hardly better than predicting no change. Barriers for electrons failed the same check (1.6 eV off, no better than no change), and oxynitrides, the interface's own dipole and the other properties are unchecked.", "properties": {"barrier for holes": {"bar": "missed, with an error in a change of 0.63 eV, where 0.5 was allowed and predicting no change gives 1.03", "least_change_taken_as_resolved": "0.65 eV"}}, "failed": {"barrier for electrons": "an error in a change of 1.63 eV, against a bar of 0.50 and 1.60 for predicting no change"}}, "known_limit": "Against 12 measured cases on GaN and SiC, ten of this method's conduction edges were within about 0.8 eV, as often high as low. MgO's was about 3 eV too low, and that of an oxide of Al and Ti 1.5 eV too high. So a change in the barrier for electrons between insulators was no better than predicting none.", "caveats": ["By our own rule, a cell is partly crystallised if its cations' strongest Bragg peak is over half a perfect crystal's. Glassy ones have 0.15 to 0.4 of it, and some lie between.", "The hybrid's gaps of these glasses can miss those of real films by about 2 eV either way. Silica's is 9.9 eV against a measured 8.9 (Afanas'ev and Stesmans, 2000), and MgO's barriers on GaN are 2.3 eV for holes and 0.1 for electrons, against a measured 1.2 and 2.8 (Supardan and colleagues, 2019)."], "quench_ps": 13.8, "partly_crystallised": false, "strongest_bragg_peak_of_the_cations": 0.154, "barriers_ev": {"electrons": 1.89, "holes": 4.01}, "r2scan_gap_at_one_k_point_ev": 2.169, "largest_force_left_ev_angstrom": 0.142, "structure_from_learned_potential": {"lattice_angstrom": [[9.228, 5.328, 0.0], [-9.228, 5.328, 0.0], [0.0, 0.0, 48.543]], "sites_fractional": [["Si", 0.9998, 0.4999, 0.5636], ["Si", 0.1681, 0.8302, 0.5636], ["Si", 0.0046, 0.0012, 0.5644], ["Si", 0.1704, 0.3375, 0.565], ["Si", 0.3294, 0.671, 0.5635], ["Si", 0.3274, 0.1628, 0.5642], ["Si", 0.5016, 0.5065, 0.5647], ["Si", 0.6627, 0.828, 0.5642], ["Si", 0.4999, 0.0021, 0.5634], ["Si", 0.6682, 0.3328, 0.5643], ["Si", 0.8316, 0.6645, 0.564], ["Si", 0.834, 0.1657, 0.5642], ["C", 0.1636, 0.6646, 0.5499], ["C", 0.3325, 0.9998, 0.551], ["C", 0.1663, 0.1696, 0.5508], ["C", 0.3342, 0.5044, 0.5518], ["C", 0.4996, 0.8347, 0.5511], ["C", 0.4984, 0.3338, 0.5535], ["C", 0.6677, 0.6665, 0.5506], ["C", 0.8332, 0.9969, 0.5528], ["C", 0.6679, 0.1673, 0.5509], ["C", 0.8326, 0.4988, 0.5509], ["C", 0.0008, 0.8325, 0.5522], ["C", 0.0014, 0.3329, 0.5521], ["Si", 0.1659, 0.6661, 0.5119], ["Si", 0.333, 1.0, 0.5124], ["Si", 0.1665, 0.1674, 0.5124], ["Si", 0.3334, 0.5008, 0.5128], ["Si", 0.4999, 0.8335, 0.5125], ["Si", 0.4997, 0.3336, 0.5133], ["Si", 0.6668, 0.6665, 0.5123], ["Si", 0.8332, 0.9992, 0.5131], ["Si", 0.667, 0.167, 0.5124], ["Si", 0.8331, 0.4997, 0.5124], ["Si", 0.0001, 0.8331, 0.5129], ["Si", 0.0004, 0.3332, 0.5128], ["C", 0.1667, 0.5, 0.4998], ["C", 0.3333, 0.8333, 0.4998], ["C", 0.1667, 1.0, 0.4998], ["C", 0.3333, 0.3333, 0.4998], ["C", 0.5, 0.6667, 0.4998], ["C", 0.5, 0.1667, 0.4998], ["C", 0.6667, 0.5, 0.4998], ["C", 0.8333, 0.8333, 0.4998], ["C", 0.6667, 1.0, 0.4998], ["C", 0.8333, 0.3333, 0.4998], ["C", 0.0, 0.6667, 0.4998], ["C", 0.0, 0.1667, 0.4998], ["Si", 0.1667, 0.5, 0.4608], ["Si", 0.3333, 0.8333, 0.4608], ["Si", 0.1667, 1.0, 0.4608], ["Si", 0.3333, 0.3333, 0.4608], ["Si", 0.5, 0.6667, 0.4608], ["Si", 0.5, 0.1667, 0.4608], ["Si", 0.6667, 0.5, 0.4608], ["Si", 0.8333, 0.8333, 0.4608], ["Si", 0.6667, 1.0, 0.4608], ["Si", 0.8333, 0.3333, 0.4608], ["Si", 0.0, 0.6667, 0.4608], ["Si", 0.0, 0.1667, 0.4608], ["C", 0.1667, 0.6667, 0.4478], ["C", 0.3333, 0.0, 0.4478], ["C", 0.1667, 0.1667, 0.4478], ["C", 0.3333, 0.5, 0.4478], ["C", 0.5, 0.8333, 0.4478], ["C", 0.5, 0.3333, 0.4478], ["C", 0.6667, 0.6667, 0.4478], ["C", 0.8333, 0.0, 0.4478], ["C", 0.6667, 0.1667, 0.4478], ["C", 0.8333, 0.5, 0.4478], ["C", 0.0, 0.8333, 0.4478], ["C", 0.0, 0.3333, 0.4478], ["Si", 0.1667, 0.6667, 0.4089], ["Si", 0.3333, 0.0, 0.4089], ["Si", 0.1667, 0.1667, 0.4089], ["Si", 0.3333, 0.5, 0.4089], ["Si", 0.5, 0.8333, 0.4089], ["Si", 0.5, 0.3333, 0.4089], ["Si", 0.6667, 0.6667, 0.4089], ["Si", 0.8333, 0.0, 0.4089], ["Si", 0.6667, 0.1667, 0.4089], ["Si", 0.8333, 0.5, 0.4089], ["Si", 0.0, 0.8333, 0.4089], ["Si", 0.0, 0.3333, 0.4089], ["C", 1.0, 0.5, 0.3961], ["C", 0.1667, 0.8333, 0.3961], ["C", 0.0, 0.0, 0.3961], ["C", 0.1667, 0.3333, 0.3961], ["C", 0.3333, 0.6667, 0.3961], ["C", 0.3333, 0.1667, 0.3961], ["C", 0.5, 0.5, 0.3961], ["C", 0.6667, 0.8333, 0.3961], ["C", 0.5, 1.0, 0.3961], ["C", 0.6667, 0.3333, 0.3961], ["C", 0.8333, 0.6667, 0.3961], ["C", 0.8333, 0.1667, 0.3961], ["Si", 1.0, 0.5, 0.3571], ["Si", 0.1667, 0.8333, 0.3571], ["Si", 0.0, 0.0, 0.3571], ["Si", 0.1667, 0.3333, 0.3571], ["Si", 0.3333, 0.6667, 0.3571], ["Si", 0.3333, 0.1667, 0.3571], ["Si", 0.5, 0.5, 0.3571], ["Si", 0.6667, 0.8333, 0.3571], ["Si", 0.5, 1.0, 0.3571], ["Si", 0.6667, 0.3333, 0.3571], ["Si", 0.8333, 0.6667, 0.3571], ["Si", 0.8333, 0.1667, 0.3571], ["C", 0.1667, 0.6667, 0.3441], ["C", 0.3333, 0.0, 0.3441], ["C", 0.1667, 0.1667, 0.3441], ["C", 0.3333, 0.5, 0.3441], ["C", 0.5, 0.8333, 0.3441], ["C", 0.5, 0.3333, 0.3441], ["C", 0.6667, 0.6667, 0.3441], ["C", 0.8333, 0.0, 0.3441], ["C", 0.6667, 0.1667, 0.3441], ["C", 0.8333, 0.5, 0.3441], ["C", 0.0, 0.8333, 0.3441], ["C", 0.0, 0.3333, 0.3441], ["H", 0.1667, 0.6667, 0.322], ["H", 0.3333, 0.0, 0.322], ["H", 0.1667, 0.1667, 0.322], ["H", 0.3333, 0.5, 0.322], ["H", 0.5, 0.8333, 0.322], ["H", 0.5, 0.3333, 0.322], ["H", 0.6667, 0.6667, 0.322], ["H", 0.8333, 0.0, 0.322], ["H", 0.6667, 0.1667, 0.322], ["H", 0.8333, 0.5, 0.322], ["H", 0.0, 0.8333, 0.322], ["H", 0.0, 0.3333, 0.322], ["Si", 0.9995, 0.5037, 0.9993], ["Si", 0.1713, 0.8405, 0.0], ["Si", 0.0008, 0.0039, 0.9993], ["Si", 0.1667, 0.3356, 0.9997], ["Si", 0.332, 0.67, 1.0], ["Si", 0.3318, 0.1611, 0.9989], ["Si", 0.4986, 0.5025, 0.9988], ["Si", 0.6681, 0.8327, 0.0012], ["Si", 0.4934, 0.0017, 0.9993], ["Si", 0.6637, 0.3341, 0.9996], ["Si", 0.8323, 0.6717, 0.0005], ["Si", 0.8329, 0.1711, 0.9993], ["C", 0.1652, 0.6687, 0.0124], ["C", 0.3334, 0.0017, 0.0151], ["C", 0.1674, 0.1686, 0.0124], ["C", 0.3326, 0.5022, 0.0126], ["C", 0.5015, 0.8362, 0.0122], ["C", 0.4973, 0.3344, 0.0116], ["C", 0.6649, 0.6661, 0.0138], ["C", 0.8331, 0.0031, 0.0124], ["C", 0.6654, 0.1677, 0.0122], ["C", 0.8321, 0.5031, 0.0123], ["C", 0.0004, 0.8368, 0.0125], ["C", 0.9996, 0.3364, 0.0127], ["Si", 0.1663, 0.6669, 0.0515], ["Si", 0.3334, 0.0005, 0.0524], ["Si", 0.167, 0.1667, 0.0514], ["Si", 0.3332, 0.5002, 0.0515], ["Si", 0.5002, 0.8341, 0.0515], ["Si", 0.4992, 0.3333, 0.0511], ["Si", 0.666, 0.666, 0.0522], ["Si", 0.8335, 0.0009, 0.0516], ["Si", 0.6662, 0.1666, 0.0514], ["Si", 0.8332, 0.5006, 0.0515], ["Si", 0.0005, 0.8344, 0.0515], ["Si", 1.0, 0.334, 0.0516], ["C", 0.1667, 0.5, 0.0647], ["C", 0.3333, 0.8333, 0.0647], ["C", 0.1667, 1.0, 0.0647], ["C", 0.3333, 0.3333, 0.0647], ["C", 0.5, 0.6667, 0.0647], ["C", 0.5, 0.1667, 0.0647], ["C", 0.6667, 0.5, 0.0647], ["C", 0.8333, 0.8333, 0.0647], ["C", 0.6667, 1.0, 0.0647], ["C", 0.8333, 0.3333, 0.0647], ["C", 0.0, 0.6667, 0.0647], ["C", 0.0, 0.1667, 0.0647], ["Si", 0.1667, 0.5, 0.1037], ["Si", 0.3333, 0.8333, 0.1037], ["Si", 0.1667, 1.0, 0.1037], ["Si", 0.3333, 0.3333, 0.1037], ["Si", 0.5, 0.6667, 0.1037], ["Si", 0.5, 0.1667, 0.1037], ["Si", 0.6667, 0.5, 0.1037], ["Si", 0.8333, 0.8333, 0.1037], ["Si", 0.6667, 1.0, 0.1037], ["Si", 0.8333, 0.3333, 0.1037], ["Si", 0.0, 0.6667, 0.1037], ["Si", 0.0, 0.1667, 0.1037], ["C", 0.1667, 0.6667, 0.1167], ["C", 0.3333, 0.0, 0.1167], ["C", 0.1667, 0.1667, 0.1167], ["C", 0.3333, 0.5, 0.1167], ["C", 0.5, 0.8333, 0.1167], ["C", 0.5, 0.3333, 0.1167], ["C", 0.6667, 0.6667, 0.1167], ["C", 0.8333, 0.0, 0.1167], ["C", 0.6667, 0.1667, 0.1167], ["C", 0.8333, 0.5, 0.1167], ["C", 0.0, 0.8333, 0.1167], ["C", 0.0, 0.3333, 0.1167], ["Si", 0.1667, 0.6667, 0.1556], ["Si", 0.3333, 0.0, 0.1556], ["Si", 0.1667, 0.1667, 0.1556], ["Si", 0.3333, 0.5, 0.1556], ["Si", 0.5, 0.8333, 0.1556], ["Si", 0.5, 0.3333, 0.1556], ["Si", 0.6667, 0.6667, 0.1556], ["Si", 0.8333, 0.0, 0.1556], ["Si", 0.6667, 0.1667, 0.1556], ["Si", 0.8333, 0.5, 0.1556], ["Si", 0.0, 0.8333, 0.1556], ["Si", 0.0, 0.3333, 0.1556], ["C", 1.0, 0.5, 0.1685], ["C", 0.1667, 0.8333, 0.1685], ["C", 0.0, 0.0, 0.1685], ["C", 0.1667, 0.3333, 0.1685], ["C", 0.3333, 0.6667, 0.1685], ["C", 0.3333, 0.1667, 0.1685], ["C", 0.5, 0.5, 0.1685], ["C", 0.6667, 0.8333, 0.1685], ["C", 0.5, 1.0, 0.1685], ["C", 0.6667, 0.3333, 0.1685], ["C", 0.8333, 0.6667, 0.1685], ["C", 0.8333, 0.1667, 0.1685], ["Si", 1.0, 0.5, 0.2075], ["Si", 0.1667, 0.8333, 0.2075], ["Si", 0.0, 0.0, 0.2075], ["Si", 0.1667, 0.3333, 0.2075], ["Si", 0.3333, 0.6667, 0.2075], ["Si", 0.3333, 0.1667, 0.2075], ["Si", 0.5, 0.5, 0.2075], ["Si", 0.6667, 0.8333, 0.2075], ["Si", 0.5, 1.0, 0.2075], ["Si", 0.6667, 0.3333, 0.2075], ["Si", 0.8333, 0.6667, 0.2075], ["Si", 0.8333, 0.1667, 0.2075], ["C", 0.1667, 0.6667, 0.2205], ["C", 0.3333, 0.0, 0.2205], ["C", 0.1667, 0.1667, 0.2205], ["C", 0.3333, 0.5, 0.2205], ["C", 0.5, 0.8333, 0.2205], ["C", 0.5, 0.3333, 0.2205], ["C", 0.6667, 0.6667, 0.2205], ["C", 0.8333, 0.0, 0.2205], ["C", 0.6667, 0.1667, 0.2205], ["C", 0.8333, 0.5, 0.2205], ["C", 0.0, 0.8333, 0.2205], ["C", 0.0, 0.3333, 0.2205], ["H", 0.1667, 0.6667, 0.2425], ["H", 0.3333, 0.0, 0.2425], ["H", 0.1667, 0.1667, 0.2425], ["H", 0.3333, 0.5, 0.2425], ["H", 0.5, 0.8333, 0.2425], ["H", 0.5, 0.3333, 0.2425], ["H", 0.6667, 0.6667, 0.2425], ["H", 0.8333, 0.0, 0.2425], ["H", 0.6667, 0.1667, 0.2425], ["H", 0.8333, 0.5, 0.2425], ["H", 0.0, 0.8333, 0.2425], ["H", 0.0, 0.3333, 0.2425], ["B", 0.7057, 0.2268, 0.7974], ["B", 0.4058, 0.4715, 0.8268], ["O", 0.7388, 0.18, 0.8219], ["O", 0.4946, 0.675, 0.6356], ["O", 0.616, 0.5229, 0.8846], ["O", 0.0405, 0.1795, 0.8155], ["O", 0.6636, 0.2426, 0.6909], ["O", 0.2788, 0.7926, 0.638], ["O", 0.1254, 0.908, 0.8716], ["O", 0.8001, 0.9892, 0.8237], ["B", 0.1885, 0.2421, 0.8835], ["B", 0.4426, 0.1077, 0.8059], ["O", 0.1939, 0.898, 0.7248], ["B", 0.1014, 0.0083, 0.8591], ["O", 0.6843, 0.2472, 0.7391], ["O", 0.6971, 0.8471, 0.6783], ["B", 0.3263, 0.9944, 0.957], ["O", 0.3385, 0.677, 0.9665], ["O", 0.6829, 0.3309, 0.5982], ["O", 0.5814, 0.8138, 0.914], ["O", 0.2581, 0.8188, 0.6849], ["B", 0.5732, 0.4403, 0.8607], ["O", 0.8244, 0.0214, 0.9105], ["O", 0.5797, 0.9569, 0.8422], ["O", 0.8532, 0.7081, 0.693], ["O", 0.1699, 0.1886, 0.6325], ["O", 0.4739, 0.2315, 0.7181], ["B", 0.9936, 0.6168, 0.7379], ["O", 0.46, 0.5539, 0.6786], ["O", 0.6382, 0.7993, 0.5975], ["O", 0.0493, 0.3373, 0.6965], ["B", 0.2163, 0.3309, 0.6253], ["O", 0.3437, 0.6018, 0.7333], ["O", 0.3121, 0.3225, 0.7143], ["Hf", 0.3927, 0.7647, 0.841], ["O", 0.8269, 0.6935, 0.9666], ["O", 0.1919, 0.1534, 0.863], ["B", 0.7244, 0.8756, 0.9162], ["O", 0.6564, 0.0091, 0.6505], ["O", 0.1839, 0.8192, 0.5969], ["O", 0.5626, 0.483, 0.7228], ["O", 0.034, 0.0156, 0.5978], ["B", 0.712, 0.0418, 0.829], ["O", 0.2405, 0.3803, 0.8739], ["O", 0.3172, 0.0214, 0.7912], ["O", 0.8708, 0.0968, 0.6763], ["O", 0.7893, 0.7987, 0.9264], ["B", 0.2369, 0.8859, 0.8661], ["O", 0.7154, 0.4767, 0.6742], ["O", 0.4739, 0.6202, 0.8219], ["B", 0.729, 0.9728, 0.6685], ["O", 0.4868, 0.6319, 0.7731], ["O", 0.5038, 0.0137, 0.5969], ["O", 0.1585, 0.3284, 0.966], ["B", 0.2225, 0.0617, 0.782], ["O", 0.319, 0.5204, 0.9146], ["O", 0.6799, 0.8136, 0.9668], ["Hf", 0.4598, 0.648, 0.9412], ["O", 0.54, 0.1565, 0.9044], ["B", 0.4776, 0.6668, 0.7461], ["B", 0.8272, 0.1452, 0.8995], ["B", 0.3915, 0.5764, 0.6538], ["O", 0.3275, 0.1291, 0.9662], ["O", 0.2312, 0.7996, 0.8454], ["B", 0.7949, 0.3524, 0.7542], ["O", 0.8151, 0.3236, 0.7809], ["O", 0.9446, 0.6307, 0.6543], ["O", 0.6712, 0.3326, 0.966], ["B", 0.1818, 0.7872, 0.7087], ["Hf", 0.8549, 0.515, 0.6206], ["O", 0.5996, 0.756, 0.7321], ["B", 0.4078, 0.035, 0.9074], ["Hf", 0.0202, 0.1761, 0.9417], ["O", 0.2957, 0.1451, 0.5975], ["O", 0.7832, 0.458, 0.9099], ["O", 0.8887, 0.4777, 0.7413], ["O", 0.3721, 0.9607, 0.8803], ["O", 0.1181, 0.98, 0.7634], ["O", 0.1854, 0.3537, 0.5984], ["B", 0.9573, 0.2156, 0.6872], ["B", 0.8497, 0.6134, 0.6747], ["O", 0.3821, 0.749, 0.7997], ["O", 0.4491, 0.1232, 0.8333], ["B", 0.4439, 0.6674, 0.7961], ["B", 0.1069, 0.869, 0.7475], ["B", 0.6984, 0.4557, 0.8907], ["O", 0.3173, 0.6913, 0.5968], ["O", 0.8267, 0.1614, 0.5978], ["B", 0.7106, 0.3456, 0.6715], ["O", 0.9981, 0.5054, 0.5975], ["O", 0.6559, 0.3683, 0.8643], ["B", 0.2619, 0.7663, 0.6107], ["O", 0.3441, 0.6289, 0.8708], ["O", 0.9117, 0.2657, 0.9154], ["Hf", 0.6687, 0.1371, 0.621], ["O", 0.3156, 0.9776, 0.9273], ["O", 0.989, 0.9637, 0.8409], ["O", 0.5064, 0.5371, 0.598], ["O", 0.2801, 0.434, 0.6445], ["B", 0.2773, 0.7448, 0.664], ["O", 0.9861, 0.4985, 0.9653], ["O", 0.1337, 0.1929, 0.9085], ["O", 0.8453, 0.1887, 0.965], ["B", 0.7763, 0.7729, 0.954], ["B", 0.5452, 0.6692, 0.6108], ["Hf", 0.5803, 0.1398, 0.8645], ["B", 0.1843, 0.2488, 0.8085], ["B", 0.4495, 0.347, 0.7192], ["O", 0.0021, 0.7284, 0.7532], ["B", 0.6068, 0.2447, 0.7168], ["O", 0.2984, 0.63, 0.6692], ["O", 0.4636, 0.9996, 0.9665], ["O", 0.5662, 0.1759, 0.7899], ["Hf", 0.6498, 0.6698, 0.7012], ["Hf", 0.2729, 0.4733, 0.7022], ["O", 0.8233, 0.6482, 0.5974], ["B", 0.2996, 0.5109, 0.8873], ["O", 0.7671, 0.1504, 0.8758], ["O", 0.273, 0.3915, 0.8159], ["O", 0.9892, 0.0124, 0.9656], ["O", 0.0887, 0.6443, 0.7161], ["B", 0.948, 0.0482, 0.8266], ["O", 0.7588, 0.3219, 0.6465], ["O", 0.2409, 0.1924, 0.7909], ["O", 0.1963, 0.8653, 0.9675], ["B", 0.1646, 0.11, 0.6099], ["O", 0.5006, 0.5203, 0.9652], ["O", 0.4836, 0.4183, 0.84], ["Hf", 0.8288, 0.3627, 0.9421]]}, "structure_after_r2scan": {"lattice_angstrom": [[9.228, 5.328, 0.0], [-9.228, 5.328, 0.0], [0.0, 0.0, 48.543]], "sites_fractional": [["Si", 0.9997, 0.4993, 0.5639], ["Si", 0.1679, 0.8304, 0.5637], ["Si", 0.0037, 0.0002, 0.5645], ["Si", 0.1701, 0.3369, 0.565], ["Si", 0.3295, 0.6709, 0.5638], ["Si", 0.327, 0.1619, 0.5644], ["Si", 0.5016, 0.5059, 0.5648], ["Si", 0.6628, 0.8277, 0.5643], ["Si", 0.5005, 0.0014, 0.5639], ["Si", 0.6678, 0.3317, 0.5645], ["Si", 0.8317, 0.6645, 0.5643], ["Si", 0.8342, 0.1657, 0.5645], ["C", 0.1635, 0.6643, 0.5502], ["C", 0.3331, 0.9996, 0.5513], ["C", 0.1661, 0.1689, 0.551], ["C", 0.334, 0.5039, 0.552], ["C", 0.4997, 0.8342, 0.5514], ["C", 0.4982, 0.3331, 0.5539], ["C", 0.668, 0.6663, 0.5508], ["C", 0.833, 0.997, 0.553], ["C", 0.6679, 0.1667, 0.5511], ["C", 0.8324, 0.4986, 0.5512], ["C", 0.0005, 0.832, 0.5523], ["C", 0.0013, 0.3327, 0.5523], ["Si", 0.1659, 0.666, 0.5121], ["Si", 0.3332, 0.9999, 0.5126], ["Si", 0.1665, 0.1673, 0.5125], ["Si", 0.3334, 0.5009, 0.5129], ["Si", 0.4999, 0.8334, 0.5126], ["Si", 0.4996, 0.3334, 0.5133], ["Si", 0.6669, 0.6665, 0.5124], ["Si", 0.8332, 0.9992, 0.5131], ["Si", 0.667, 0.1667, 0.5125], ["Si", 0.8331, 0.4996, 0.5125], ["Si", 1.0, 0.8328, 0.5129], ["Si", 0.0003, 0.3332, 0.5129], ["C", 0.1667, 0.5, 0.4998], ["C", 0.3333, 0.8333, 0.4998], ["C", 0.1667, 1.0, 0.4998], ["C", 0.3333, 0.3333, 0.4998], ["C", 0.5, 0.6667, 0.4998], ["C", 0.5, 0.1667, 0.4998], ["C", 0.6667, 0.5, 0.4998], ["C", 0.8333, 0.8333, 0.4998], ["C", 0.6667, 1.0, 0.4998], ["C", 0.8333, 0.3333, 0.4998], ["C", 0.0, 0.6667, 0.4998], ["C", 0.0, 0.1667, 0.4998], ["Si", 0.1667, 0.5, 0.4608], ["Si", 0.3333, 0.8333, 0.4608], ["Si", 0.1667, 1.0, 0.4608], ["Si", 0.3333, 0.3333, 0.4608], ["Si", 0.5, 0.6667, 0.4608], ["Si", 0.5, 0.1667, 0.4608], ["Si", 0.6667, 0.5, 0.4608], ["Si", 0.8333, 0.8333, 0.4608], ["Si", 0.6667, 1.0, 0.4608], ["Si", 0.8333, 0.3333, 0.4608], ["Si", 0.0, 0.6667, 0.4608], ["Si", 0.0, 0.1667, 0.4608], ["C", 0.1667, 0.6667, 0.4478], ["C", 0.3333, 0.0, 0.4478], ["C", 0.1667, 0.1667, 0.4478], ["C", 0.3333, 0.5, 0.4478], ["C", 0.5, 0.8333, 0.4478], ["C", 0.5, 0.3333, 0.4478], ["C", 0.6667, 0.6667, 0.4478], ["C", 0.8333, 0.0, 0.4478], ["C", 0.6667, 0.1667, 0.4478], ["C", 0.8333, 0.5, 0.4478], ["C", 0.0, 0.8333, 0.4478], ["C", 0.0, 0.3333, 0.4478], ["Si", 0.1667, 0.6667, 0.4089], ["Si", 0.3333, 0.0, 0.4089], ["Si", 0.1667, 0.1667, 0.4089], ["Si", 0.3333, 0.5, 0.4089], ["Si", 0.5, 0.8333, 0.4089], ["Si", 0.5, 0.3333, 0.4089], ["Si", 0.6667, 0.6667, 0.4089], ["Si", 0.8333, 0.0, 0.4089], ["Si", 0.6667, 0.1667, 0.4089], ["Si", 0.8333, 0.5, 0.4089], ["Si", 0.0, 0.8333, 0.4089], ["Si", 0.0, 0.3333, 0.4089], ["C", 1.0, 0.5, 0.3961], ["C", 0.1667, 0.8333, 0.3961], ["C", 0.0, 0.0, 0.3961], ["C", 0.1667, 0.3333, 0.3961], ["C", 0.3333, 0.6667, 0.3961], ["C", 0.3333, 0.1667, 0.3961], ["C", 0.5, 0.5, 0.3961], ["C", 0.6667, 0.8333, 0.3961], ["C", 0.5, 1.0, 0.3961], ["C", 0.6667, 0.3333, 0.3961], ["C", 0.8333, 0.6667, 0.3961], ["C", 0.8333, 0.1667, 0.3961], ["Si", 1.0, 0.5, 0.3571], ["Si", 0.1667, 0.8333, 0.3571], ["Si", 0.0, 0.0, 0.3571], ["Si", 0.1667, 0.3333, 0.3571], ["Si", 0.3333, 0.6667, 0.3571], ["Si", 0.3333, 0.1667, 0.3571], ["Si", 0.5, 0.5, 0.3571], ["Si", 0.6667, 0.8333, 0.3571], ["Si", 0.5, 1.0, 0.3571], ["Si", 0.6667, 0.3333, 0.3571], ["Si", 0.8333, 0.6667, 0.3571], ["Si", 0.8333, 0.1667, 0.3571], ["C", 0.1667, 0.6667, 0.3441], ["C", 0.3333, 0.0, 0.3441], ["C", 0.1667, 0.1667, 0.3441], ["C", 0.3333, 0.5, 0.3441], ["C", 0.5, 0.8333, 0.3441], ["C", 0.5, 0.3333, 0.3441], ["C", 0.6667, 0.6667, 0.3441], ["C", 0.8333, 0.0, 0.3441], ["C", 0.6667, 0.1667, 0.3441], ["C", 0.8333, 0.5, 0.3441], ["C", 0.0, 0.8333, 0.3441], ["C", 0.0, 0.3333, 0.3441], ["H", 0.1667, 0.6667, 0.322], ["H", 0.3333, 0.0, 0.322], ["H", 0.1667, 0.1667, 0.322], ["H", 0.3333, 0.5, 0.322], ["H", 0.5, 0.8333, 0.322], ["H", 0.5, 0.3333, 0.322], ["H", 0.6667, 0.6667, 0.322], ["H", 0.8333, 0.0, 0.322], ["H", 0.6667, 0.1667, 0.322], ["H", 0.8333, 0.5, 0.322], ["H", 0.0, 0.8333, 0.322], ["H", 0.0, 0.3333, 0.322], ["Si", 0.999, 0.501, 0.9997], ["Si", 0.1709, 0.8385, 0.0002], ["Si", 0.0002, 0.0008, 0.0001], ["Si", 0.1664, 0.3333, 0.0004], ["Si", 0.3319, 0.667, 0.9998], ["Si", 0.3318, 0.1601, 0.9995], ["Si", 0.4989, 0.5003, 0.9995], ["Si", 0.6675, 0.8304, 0.0016], ["Si", 0.4937, 0.0001, 0.9998], ["Si", 0.6645, 0.3324, 0.9998], ["Si", 0.8324, 0.6695, 0.0012], ["Si", 0.8327, 0.1684, 0.0], ["C", 0.1655, 0.667, 0.0122], ["C", 0.3331, 0.0, 0.0152], ["C", 0.1672, 0.1667, 0.0126], ["C", 0.3324, 0.5003, 0.0127], ["C", 0.5008, 0.8341, 0.012], ["C", 0.4978, 0.3326, 0.0117], ["C", 0.6648, 0.6645, 0.0141], ["C", 0.8324, 0.0006, 0.0127], ["C", 0.6653, 0.1658, 0.0124], ["C", 0.8322, 0.5014, 0.0124], ["C", 0.0007, 0.8346, 0.0128], ["C", 0.9996, 0.3345, 0.0129], ["Si", 0.1664, 0.6665, 0.0515], ["Si", 0.3333, 0.0002, 0.0525], ["Si", 0.167, 0.1663, 0.0516], ["Si", 0.3331, 0.4999, 0.0516], ["Si", 0.5001, 0.8336, 0.0515], ["Si", 0.4993, 0.3329, 0.0512], ["Si", 0.6659, 0.6657, 0.0523], ["Si", 0.8331, 0.0003, 0.0518], ["Si", 0.6661, 0.1662, 0.0515], ["Si", 0.8331, 0.5003, 0.0516], ["Si", 0.0007, 0.834, 0.0517], ["Si", 0.9999, 0.3336, 0.0517], ["C", 0.1667, 0.5, 0.0647], ["C", 0.3333, 0.8333, 0.0647], ["C", 0.1667, 1.0, 0.0647], ["C", 0.3333, 0.3333, 0.0647], ["C", 0.5, 0.6667, 0.0647], ["C", 0.5, 0.1667, 0.0647], ["C", 0.6667, 0.5, 0.0647], ["C", 0.8333, 0.8333, 0.0647], ["C", 0.6667, 1.0, 0.0647], ["C", 0.8333, 0.3333, 0.0647], ["C", 0.0, 0.6667, 0.0647], ["C", 0.0, 0.1667, 0.0647], ["Si", 0.1667, 0.5, 0.1037], ["Si", 0.3333, 0.8333, 0.1037], ["Si", 0.1667, 1.0, 0.1037], ["Si", 0.3333, 0.3333, 0.1037], ["Si", 0.5, 0.6667, 0.1037], ["Si", 0.5, 0.1667, 0.1037], ["Si", 0.6667, 0.5, 0.1037], ["Si", 0.8333, 0.8333, 0.1037], ["Si", 0.6667, 1.0, 0.1037], ["Si", 0.8333, 0.3333, 0.1037], ["Si", 0.0, 0.6667, 0.1037], ["Si", 0.0, 0.1667, 0.1037], ["C", 0.1667, 0.6667, 0.1167], ["C", 0.3333, 0.0, 0.1167], ["C", 0.1667, 0.1667, 0.1167], ["C", 0.3333, 0.5, 0.1167], ["C", 0.5, 0.8333, 0.1167], ["C", 0.5, 0.3333, 0.1167], ["C", 0.6667, 0.6667, 0.1167], ["C", 0.8333, 0.0, 0.1167], ["C", 0.6667, 0.1667, 0.1167], ["C", 0.8333, 0.5, 0.1167], ["C", 0.0, 0.8333, 0.1167], ["C", 0.0, 0.3333, 0.1167], ["Si", 0.1667, 0.6667, 0.1556], ["Si", 0.3333, 0.0, 0.1556], ["Si", 0.1667, 0.1667, 0.1556], ["Si", 0.3333, 0.5, 0.1556], ["Si", 0.5, 0.8333, 0.1556], ["Si", 0.5, 0.3333, 0.1556], ["Si", 0.6667, 0.6667, 0.1556], ["Si", 0.8333, 0.0, 0.1556], ["Si", 0.6667, 0.1667, 0.1556], ["Si", 0.8333, 0.5, 0.1556], ["Si", 0.0, 0.8333, 0.1556], ["Si", 0.0, 0.3333, 0.1556], ["C", 1.0, 0.5, 0.1685], ["C", 0.1667, 0.8333, 0.1685], ["C", 0.0, 0.0, 0.1685], ["C", 0.1667, 0.3333, 0.1685], ["C", 0.3333, 0.6667, 0.1685], ["C", 0.3333, 0.1667, 0.1685], ["C", 0.5, 0.5, 0.1685], ["C", 0.6667, 0.8333, 0.1685], ["C", 0.5, 1.0, 0.1685], ["C", 0.6667, 0.3333, 0.1685], ["C", 0.8333, 0.6667, 0.1685], ["C", 0.8333, 0.1667, 0.1685], ["Si", 1.0, 0.5, 0.2075], ["Si", 0.1667, 0.8333, 0.2075], ["Si", 0.0, 0.0, 0.2075], ["Si", 0.1667, 0.3333, 0.2075], ["Si", 0.3333, 0.6667, 0.2075], ["Si", 0.3333, 0.1667, 0.2075], ["Si", 0.5, 0.5, 0.2075], ["Si", 0.6667, 0.8333, 0.2075], ["Si", 0.5, 1.0, 0.2075], ["Si", 0.6667, 0.3333, 0.2075], ["Si", 0.8333, 0.6667, 0.2075], ["Si", 0.8333, 0.1667, 0.2075], ["C", 0.1667, 0.6667, 0.2205], ["C", 0.3333, 0.0, 0.2205], ["C", 0.1667, 0.1667, 0.2205], ["C", 0.3333, 0.5, 0.2205], ["C", 0.5, 0.8333, 0.2205], ["C", 0.5, 0.3333, 0.2205], ["C", 0.6667, 0.6667, 0.2205], ["C", 0.8333, 0.0, 0.2205], ["C", 0.6667, 0.1667, 0.2205], ["C", 0.8333, 0.5, 0.2205], ["C", 0.0, 0.8333, 0.2205], ["C", 0.0, 0.3333, 0.2205], ["H", 0.1667, 0.6667, 0.2425], ["H", 0.3333, 0.0, 0.2425], ["H", 0.1667, 0.1667, 0.2425], ["H", 0.3333, 0.5, 0.2425], ["H", 0.5, 0.8333, 0.2425], ["H", 0.5, 0.3333, 0.2425], ["H", 0.6667, 0.6667, 0.2425], ["H", 0.8333, 0.0, 0.2425], ["H", 0.6667, 0.1667, 0.2425], ["H", 0.8333, 0.5, 0.2425], ["H", 0.0, 0.8333, 0.2425], ["H", 0.0, 0.3333, 0.2425], ["B", 0.7229, 0.1687, 0.7942], ["B", 0.4365, 0.4334, 0.8218], ["O", 0.7759, 0.1363, 0.8175], ["O", 0.4962, 0.6739, 0.6356], ["O", 0.6556, 0.5184, 0.8774], ["O", 0.0749, 0.1438, 0.8299], ["O", 0.6535, 0.2786, 0.6933], ["O", 0.2898, 0.8082, 0.6379], ["O", 0.1367, 0.8379, 0.8712], ["O", 0.8267, 0.953, 0.8326], ["B", 0.2276, 0.2033, 0.8899], ["B", 0.4612, 0.0571, 0.8057], ["O", 0.1981, 0.8506, 0.7299], ["B", 0.1233, 0.9583, 0.8701], ["O", 0.6626, 0.2631, 0.7419], ["O", 0.7269, 0.834, 0.6707], ["B", 0.3271, 0.9946, 0.9575], ["O", 0.3395, 0.6691, 0.966], ["O", 0.6831, 0.3284, 0.5986], ["O", 0.5812, 0.8123, 0.9133], ["O", 0.262, 0.8129, 0.6856], ["B", 0.6059, 0.418, 0.8563], ["O", 0.8295, 0.0107, 0.912], ["O", 0.5988, 0.9274, 0.842], ["O", 0.8757, 0.6978, 0.6949], ["O", 0.1668, 0.1847, 0.6327], ["O", 0.4496, 0.2339, 0.721], ["B", 0.012, 0.5577, 0.7357], ["O", 0.4551, 0.5605, 0.6793], ["O", 0.6399, 0.7997, 0.5978], ["O", 0.0587, 0.3348, 0.6926], ["B", 0.2175, 0.3274, 0.625], ["O", 0.3744, 0.6456, 0.7313], ["O", 0.3105, 0.3543, 0.7188], ["Hf", 0.4315, 0.7208, 0.8401], ["O", 0.8263, 0.6894, 0.9673], ["O", 0.2342, 0.0913, 0.8765], ["B", 0.723, 0.8659, 0.9161], ["O", 0.6832, 0.0164, 0.6505], ["O", 0.184, 0.8208, 0.5972], ["O", 0.57, 0.4854, 0.7204], ["O", 0.0312, 0.0122, 0.5981], ["B", 0.7377, 0.0079, 0.8307], ["O", 0.3186, 0.3359, 0.8786], ["O", 0.3306, 0.9696, 0.793], ["O", 0.8697, 0.0779, 0.6833], ["O", 0.777, 0.7795, 0.9265], ["B", 0.2627, 0.8373, 0.8694], ["O", 0.7139, 0.4996, 0.6681], ["O", 0.5025, 0.5773, 0.8138], ["B", 0.7506, 0.9657, 0.6667], ["O", 0.5256, 0.6427, 0.767], ["O", 0.5058, 0.0114, 0.5977], ["O", 0.1581, 0.3238, 0.9665], ["B", 0.2189, 0.9913, 0.7872], ["O", 0.3443, 0.5086, 0.9128], ["O", 0.6779, 0.8086, 0.9669], ["Hf", 0.4651, 0.6434, 0.9416], ["O", 0.5563, 0.1385, 0.9054], ["B", 0.5107, 0.6895, 0.7413], ["B", 0.8389, 0.134, 0.8997], ["B", 0.391, 0.5722, 0.6529], ["O", 0.3272, 0.1281, 0.9666], ["O", 0.2727, 0.7439, 0.8522], ["B", 0.7986, 0.317, 0.7518], ["O", 0.8223, 0.2702, 0.7766], ["O", 0.9608, 0.62, 0.6545], ["O", 0.6748, 0.3304, 0.9662], ["B", 0.1951, 0.7601, 0.7099], ["Hf", 0.8512, 0.5113, 0.6202], ["O", 0.6317, 0.7693, 0.7261], ["B", 0.4196, 0.0232, 0.9087], ["Hf", 0.0214, 0.1692, 0.943], ["O", 0.2937, 0.1428, 0.5978], ["O", 0.796, 0.449, 0.9094], ["O", 0.9173, 0.4145, 0.7368], ["O", 0.3904, 0.9371, 0.883], ["O", 0.1067, 0.8916, 0.7716], ["O", 0.1841, 0.351, 0.5986], ["B", 0.9655, 0.2073, 0.6873], ["B", 0.8682, 0.6177, 0.6734], ["O", 0.3946, 0.7071, 0.7994], ["O", 0.4737, 0.0944, 0.8325], ["B", 0.4665, 0.6398, 0.7913], ["B", 0.1066, 0.7997, 0.7522], ["B", 0.7225, 0.4434, 0.888], ["O", 0.3185, 0.6936, 0.5974], ["O", 0.8278, 0.1638, 0.5984], ["B", 0.6977, 0.3605, 0.6706], ["O", 0.9957, 0.5027, 0.5979], ["O", 0.6743, 0.337, 0.8642], ["B", 0.2667, 0.7732, 0.6106], ["O", 0.4056, 0.5738, 0.8659], ["O", 0.9166, 0.2558, 0.9153], ["Hf", 0.67, 0.1359, 0.6214], ["O", 0.32, 0.9809, 0.9274], ["O", 0.9954, 0.9368, 0.8592], ["O", 0.5081, 0.5366, 0.5982], ["O", 0.289, 0.4293, 0.644], ["B", 0.2784, 0.7463, 0.6626], ["O", 0.9854, 0.4916, 0.9656], ["O", 0.1374, 0.1775, 0.9108], ["O", 0.8453, 0.1827, 0.9655], ["B", 0.7714, 0.7632, 0.9545], ["B", 0.5473, 0.6691, 0.6106], ["Hf", 0.5915, 0.1094, 0.8658], ["B", 0.1979, 0.196, 0.8146], ["B", 0.4407, 0.3589, 0.7203], ["O", 0.0089, 0.653, 0.7541], ["B", 0.59, 0.264, 0.7189], ["O", 0.2881, 0.624, 0.6662], ["O", 0.4638, 0.9989, 0.9669], ["O", 0.5795, 0.1009, 0.7888], ["Hf", 0.6649, 0.6641, 0.6964], ["Hf", 0.272, 0.5003, 0.7029], ["O", 0.825, 0.649, 0.5981], ["B", 0.3547, 0.4736, 0.8867], ["O", 0.7828, 0.1321, 0.8749], ["O", 0.2966, 0.3431, 0.8153], ["O", 0.9872, 0.0054, 0.9664], ["O", 0.117, 0.6081, 0.7147], ["B", 0.9696, 0.014, 0.8402], ["O", 0.7431, 0.3177, 0.6479], ["O", 0.2199, 0.1121, 0.7968], ["O", 0.1971, 0.8649, 0.9676], ["B", 0.1618, 0.1066, 0.6098], ["O", 0.5021, 0.5172, 0.9659], ["O", 0.5214, 0.3884, 0.8346], ["Hf", 0.8303, 0.3519, 0.943]]}, "definitions": "The barrier for holes is the channel's valence edge less the insulator's, and that for electrons is the insulator's conduction edge less the channel's. By our own rule, the glass's valence edge passes over one filled level for every 20 anions, which in oxides usually puts it 0.2 to 0.7 eV under the highest, and with nitrogen can put it further. Its conduction edge passes over up to as many empty levels that are spread over fewer than ten atoms.", "run_times": ["r²SCAN and HSE06 on the channel's crystal (8 atoms): 8 s on 16 vCPUs (Intel Xeon).", "melt, quench and vibrations of the glass with PET-MAD, 6 runs (117 atoms): 2,475 to 3,810 s each on 4 vCPUs (AMD EPYC).", "r²SCAN relaxation of the glass in the DFT code, 6 runs (117 atoms): 193 to 796 s each on 16 vCPUs (AMD EPYC).", "levels of the glass in the DFT code, once with HSE06 and twice with dielectric-dependent PBE0, 6 runs (117 atoms): 282 to 565 s each on 16 vCPUs (AMD EPYC, Intel Xeon).", "melt and quench of the insulator on the channel with PET-MAD, 10 runs (297 atoms): 1,082 to 5,995 s each on 16 vCPUs (AMD EPYC).", "r²SCAN relaxation of the stack in the DFT code, 10 runs (393 atoms): 210 to 457 s each on 16 vCPUs (AMD EPYC, Intel Xeon)."]}